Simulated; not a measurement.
{"formula": "SrAs2", "space_group": "P2_1/m", "property": "plasma frequency and Fermi velocity", "method": {"name": "r²SCAN+rVV10", "program": "The DFT code and BoltzTraP2 26.3.1", "known_error": "In our tests on 28 metals, its plasma frequencies missed the measured ones by 13% in the median and were mostly too high, most of all in the magnets Fe and FeSn, at 1.7 and 2.6 times the measured."}, "notes": ["BoltzTraP2 interpolated the bands from 7826 irreducible k-points. The sums over the Fermi surface are at 300 K, without spin–orbit coupling. The plasma frequency is Drude's, unscreened. All electrons are taken to have one mean free path λ, which isn't calculated. Correlations that make electrons heavier are left out."], "caution": "Some of these results are doubtful; see the notes after them.", "structure": {"cell": {"a": 4.618, "b": 3.849, "c": 8.712, "beta": 98.99}, "sites": [["Sr", "2e", 0.0999, 0.25, 0.2227], ["As", "2e", 0.4412, 0.25, 0.9057], ["As", "2e", 0.6645, 0.25, 0.4794]], "relaxed_in": "r²SCAN+rVV10", "starting_structure": "a calculated one, made by putting other elements into a structure from the Materials Project or the Crystallography Open Database and relaxing it with the learned potential PET-OMat"}, "values": {"plasma_frequency_eV": 0.74, "rms_fermi_velocity_1e5_m_per_s": 3.5, "resistivity_times_mean_free_path_1e-16_ohm_m2": 344, "lowest_plasma_frequency_eV": 0.56, "highest_plasma_frequency_eV": 0.92, "resistivity_times_mean_free_path_along_best_axis_1e-16_ohm_m2": 257, "resistivity_times_mean_free_path_along_worst_axis_1e-16_ohm_m2": 505}, "ground_state": {"method": "r²SCAN+rVV10", "program": "dft", "energy_above_hull_meV_per_atom": 23, "magnetic_order": "none"}, "notes_on_the_results": {"notes": ["The plasma frequency is 0.92 eV along b, 0.68 at 2° from c and 0.56 at 2° from the normal to the bc plane, with a root mean square of 0.74. On their own k-mesh, these sums have 0.043 states per eV and atom at the Fermi level.", "The resistivity times λ is 257 × 10⁻¹⁶ Ω m² along b, 350 at 3° from the normal to the ab plane and 505 at 3° from a, with a harmonic mean of 344.", "In this method it has few carriers, whose number rests on a slight overlap of the bands, so these figures are only rough.", "The remaining notes are on the crystal's structure and ground state.", "The ground state's bands, in r²SCAN+rVV10, touch or overlap only slightly, and that functional can close a real gap."]}, "run_times": {"this_property": ["r²SCAN+rVV10 single point with band energies, 11 runs (6 atoms, 320 k-points): from 7 s (bands at 147 k-points) to 33 s (bands at 2,609 k-points) on 16 vCPUs (AMD EPYC), summing to 2.9 min.", "BoltzTraP2, band interpolation and Boltzmann transport, 4 runs (6 atoms, 4 bands): from 3 s (147 irreducible k-points) to 39 s (2,790 irreducible k-points) on 4 vCPUs (AMD EPYC), summing to 53 s.", "BoltzTraP2, band interpolation and Boltzmann transport (6 atoms, 4 bands, 7,826 irreducible k-points): 2.5 min on 32 vCPUs (Intel Xeon).", "Together these used 2.2 vCPU-hours."]}}